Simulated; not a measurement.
{"formula": "K6Br5F", "space_group": "C2/m", "property": "effective masses", "method": {"name": "r²SCAN+rVV10 without spin–orbit coupling or phonons, as the bare bands' conductivity masses, averaged over each edge's carriers at 300 K", "program": "The DFT code and BoltzTraP2 26.3.1", "known_error": "We have no test on bands as narrow as its holes', whose masses depend strongly on the functional, and whose real carriers often hop as small polarons, while in our tests the electrons' masses of 12 semiconductors were 8% off HSE06's."}, "notes": ["A carrier's mass is the harmonic mean over directions.", "The distance to the next band is the least at one k-point, among the states within 0.1 eV of the edge.", "The remaining notes are on the crystal's structure and ground state.", "The gap of a halide in r²SCAN+rVV10 is typically 25 to 35% too narrow, by our tests."], "structure": {"cell": {"a": 7.797, "b": 13.476, "c": 7.753, "beta": 109.71}, "sites": [["K", "4i", 0.2794, 0, 0.7308], ["K", "8j", 0.2278, 0.349, 0.731], ["Br", "2a", 0, 0, 0], ["Br", "4g", 0, 0.3257, 0], ["Br", "4h", 0, 0.1656, 0.5], ["F", "2d", 0, 0.5, 0.5]], "relaxed_in": "r²SCAN+rVV10", "starting_structure": "a calculated one from the Alexandria database"}, "values": {"electron_mass_mₑ": 0.41, "electron_masses_by_direction_mₑ": {"at 2° from c": 0.42, "across that direction": 0.41}, "electron_density_of_states_mass_mₑ": 0.41, "effective_density_of_conduction_states_at_300_K_per_cm3": 6.5e+18, "conduction_bottom_at": "Γ", "distance_to_the_next_conduction_band_eV": 1.99, "hole_mass_mₑ": 3.9, "hole_masses_by_direction_mₑ": {"along a": 3.0, "along b": 3.4, "normal to the ab plane": 6.9}, "hole_density_of_states_mass_mₑ": 5.1, "effective_density_of_valence_states_at_300_K_per_cm3": 2.9e+20, "valence_top_at": "Γ", "distance_to_the_next_valence_band_eV": 0.0}, "ground_state": {"method": "r²SCAN+rVV10", "program": "dft", "energy_above_hull_meV_per_atom": 46, "magnetic_order": "none"}, "run_times": {"this_property": ["r²SCAN+rVV10 single point with band energies, 5 runs (12 atoms, 3×3×3 k-mesh): from 9 s (bands at 46 k-points) to 26 s (bands at 320 k-points) on 16 vCPUs (Intel Xeon), summing to 80 s.", "r²SCAN+rVV10 single point with band energies (12 atoms, 3×3×3 k-mesh, bands at 5 k-points): 13 s on 4 vCPUs (Intel Xeon).", "BoltzTraP2, band interpolation and Boltzmann transport (12 atoms, 9 bands, 422 irreducible k-points): 16 s on 4 vCPUs (Intel Xeon).", "Together these used 23 vCPU-minutes."]}}